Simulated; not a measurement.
{"formula": "Cs2Sr2NpO6", "space_group": "C2/m", "property": "relaxed structure and formation energy", "method": {"name": "r²SCAN+U (U = 1 eV on Np)", "program": "dft", "known_error": "On 18 oxides and halides of Np and Pu in our tests, each left out of the fit of its elements' energies, it missed measured formation enthalpies by 0.04 eV per atom on average, but, partly against estimated enthalpies, it put some halides 0.05 to 0.27 too low."}, "notes": ["A learned potential took the relaxation's first steps, and DFT finished it. No distortion of lower symmetry was looked for, except any that an order of spins or orbitals brings, so the crystal may be unstable against one.", "The values with spin–orbit coupling rest on a further run, with no atom moved and the spins started along c. All the others leave it out.", "The hull is built from a list of measured and predicted phases of these elements, in the same method. Most of those were relaxed by a learned potential and then loosely by DFT, which in a few left the potential's cell as it was.", "The energies of the metals with a U, and of O₂, F₂ and Cl₂, each have a shift that is fitted to measured formation enthalpies.", "A label such as O1 counts that element's sites, in the structure's order.", "The formation energy is relative to bcc Cs, fcc Sr (ferromagnetic in r²SCAN, unlike the real metal; the moments lower that metal by about 8 meV per Sr atom), Np's fitted energy and O₂'s fitted energy.", "Our list of phases has no other structure of this formula, so none was compared.", "The moments on neptunium are the spins alone, without the orbital moment, which opposes the spin and is usually as large or larger. The real moments on neptunium, and their order, may be quite different, or they may vanish.", "Neptunium has no stable isotope, so this crystal is radioactive.", "The formation energy isn't corrected for spin–orbit coupling.", "In our tests on NpO₂ and PuO₂, the gap in r²SCAN+U was 0.9 to 1.4 eV too narrow (against the measured gaps in McCleskey et al., J. Appl. Phys. 113, 013515, 2013).", "With spin–orbit coupling a gap in r²SCAN+U is usually too narrow, so it needn't be nearer the real one than the gap without.", "r²SCAN+U can choose the wrong magnetic order, or give one to a crystal that really has none."], "caution": "Some of these results are doubtful; see the notes after them.", "structure": {"cell": {"a": 6.348, "b": 10.736, "c": 7.222, "beta": 106.92}, "sites": [["Cs", "4g", 0, 0.1707, 0], ["Sr", "4h", 0, 0.3363, 0.5], ["Np", "2c", 0, 0, 0.5], ["O", "4i", 0.2198, 0, 0.3341], ["O", "8j", 0.1915, 0.1434, 0.6601]], "relaxed_in": "r²SCAN+U (U = 1 eV on Np)", "before_relaxation": {"source": "a calculated one from the Alexandria database", "space_group": "C2/m", "cell": {"a": 6.39, "b": 10.822, "c": 7.284, "beta": 106.57}, "sites": [["Cs", "4g", 0, 0.1696, 0], ["Sr", "4h", 0, 0.3361, 0.5], ["Np", "2c", 0, 0, 0.5], ["O", "4i", 0.2207, 0, 0.3344], ["O", "8j", 0.1903, 0.1431, 0.6597]]}}, "values": {"formation_energy_eV_per_atom": -2.778, "energy_above_hull_meV_per_atom": 22, "band_gap_eV": 3.05, "gap_is_direct": true, "least_direct_gap_eV": 3.05, "density_g_per_cm3": 5.46, "volume_Å3_per_atom": 21.4, "magnetic_order": "ferromagnetic", "kind_of_order_is_decided_in_this_method": false, "net_moment_μB_per_formula_unit": 1.0, "band_gap_with_spin_orbit_eV": 2.74, "dimensions_of_bonding": 3, "is_polar": false, "nearest_neighbours_Å": {"Np–O": 2.09, "Sr–O": 2.51, "Cs–O": 3.03}, "neighbours": {"Cs": "6 O (2 at 3.03, 2 at 3.05 and 2 at 3.32 Å)", "Sr": "6 O (2 at 2.51, 2 at 2.54 and 2 at 2.56 Å)", "Np": "6 O at 2.09 Å [NpO₆ octahedron, angles 85 to 95°]", "O1": "1 Np at 2.09 Å, 2 Sr at 2.54 Å and 2 Cs at 3.03 Å", "O2": "1 Np at 2.09 Å, 2 Sr at 2.51 and 2.56 Å and 2 Cs at 3.05 and 3.32 Å"}, "shortest_distances_of_other_pairs_Å": {"Sr–Sr": 3.51, "Cs–Cs": 3.6, "Sr–Np": 3.61}, "lowest_mixture_of_other_formulas": [{"formula": "Cs4NpO5", "space_group": "I4/m", "share_of_atoms": 0.455, "formation_energy_eV_per_atom": -2.3, "structure_is_by_analogy": true}, {"formula": "Sr3NpO6", "space_group": "R-3", "share_of_atoms": 0.455, "formation_energy_eV_per_atom": -3.249, "structure_is_from": "Alexandria"}, {"formula": "SrO", "space_group": "Fm-3m", "share_of_atoms": 0.091, "formation_energy_eV_per_atom": -3.05, "structure_is_from": "the Materials Project"}], "energy_above_that_mixture_meV_per_atom": 22}, "notes_on_the_results": {"notes": ["The lowest orders that were compared lie within 1 meV per magnetic atom of each other, so in this method the crystal would order only below about 10 K, if at all, unless other pairs of spins couple more strongly.", "Through its 6 O, Sr shares edges with 3 Sr and 3 Np. Through its 6 O, Np shares edges with 6 Sr. That count leaves out Cs.", "The magnetic order is undecided, since the lowest states are too close to rank with confidence.", "Occupations of the f shells' natural orbitals, out of 1 for each spin, with U = 1 eV on Np: Np, majority 1.00, 0.38, 0.36 × 2, 0.14, 0.13, 0.12 and minority 0.28, 0.25 × 2, 0.13, 0.12 × 2, 0.00. These 5f orbitals are found without spin–orbit coupling, which would mix them, so the real states are combinations of them.", "The electrons with a U may settle in several states, and this is the lowest that a search found in this cell.", "The band gap is direct, at Γ. Both edges of the gap belong to the majority spin."]}, "run_times": {"relaxation_and_ground_state": ["The learned potential PET-OMat, first guess at the structure, which DFT may not use (11 atoms): 7 s on 4 vCPUs (AMD EPYC).", "r²SCAN+U single point, 12 runs: from 11 s (11 atoms, 24 k-points, light settings) to 44 s (22 atoms, 12 k-points, spin-polarised, light settings) on 4 vCPUs (Intel Xeon), summing to 5.2 min.", "r²SCAN+U single point, 6 runs (spin-polarised): from 10 s (22 atoms, 18 k-points, light settings) to 40 s (22 atoms, 96 k-points) on 16 vCPUs, summing to 2.0 min.", "r²SCAN+U search for the lowest filling of the orbitals, 2 runs (11 atoms, spin-polarised, light settings): 15 s (18 k-points) and 87 s (12 k-points) on 4 vCPUs (Intel Xeon).", "r²SCAN+U relaxation (11 atoms, 45 k-points, spin-polarised, 6 steps): 36 s on 16 vCPUs (Intel Xeon).", "r²SCAN+U single point with band energies, 2 runs (11 atoms, 192 k-points, spin-polarised): 22 s (bands at 38 k-points) and 44 s (bands at 110 k-points) on 16 vCPUs (Intel Xeon).", "r²SCAN+U single point with band energies (11 atoms, 24 k-points, bands at 15 k-points, spin-polarised): 41 s on 4 vCPUs (Intel Xeon).", "r²SCAN+U+SOC single point with band energies, 2 runs (11 atoms, 24 k-points): 40 s (bands at 15 k-points) and 3.1 min (with a search for the band edges over many further k-points) on 16 vCPUs (Intel Xeon).", "Together these used 2.5 vCPU-hours."]}}